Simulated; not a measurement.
{"formula": "AgCu4F7", "space_group": "Imm2", "property": "magnetic ordering temperature, exchange couplings and magnons", "method": {"name": "r²SCAN+U (U = 3 eV on Cu) fit to collinear orders' energies, with a classical Monte Carlo", "program": "The DFT code and UppASD 6.0.2", "known_error": "Our tests had too few crystals with such spins to give its error."}, "notes": ["The couplings are from the energies of collinear orders, with the relaxed crystal held. 13 runs were made, in cells of up to 24 atoms. The k-meshes have 60 to 120 points.", "The Curie–Weiss temperature is much rougher than an ordering temperature, and can have the wrong sign where couplings compete.", "With the same couplings, quantum spins S would have mean-field and Curie–Weiss temperatures (S + 1)/S times as large as these classical ones.", "With a U the couplings and magnons may still be too strong. Classical spins order too low, which can hide that in the temperature.", "An element's sites are numbered as they come in the structure.", "The remaining notes are on the crystal's structure and ground state.", "In our tests on five chlorides and bromides, the gap in r²SCAN with a U was up to 1.5 eV too narrow. We have tested no fluoride, whose gap may be several eV too narrow.", "r²SCAN+U can choose the wrong magnetic order, or give one to a crystal that really has none.", "Where Cu is beyond divalent, the gap and the moments can be false: r²SCAN with a U gave both to LaCuO₃, whose films are paramagnetic metals (Wang et al., arXiv:2504.07369, 2025)."], "caution": "Some of these results are doubtful; see the notes after them.", "values": {"neel_temperature_K": null}, "structure": {"cell": {"a": 3.876, "b": 16.15, "c": 4.746}, "sites": [["Ag", "2a", 0, 0, 0], ["Cu", "4d", 0, 0.2425, 0.4737], ["Cu", "4d", 0, 0.4241, 0.1446], ["F", "2b", 0, 0.5, 0.8284], ["F", "4d", 0, 0.1278, 0.4849], ["F", "4d", 0, 0.2562, -0.0214], ["F", "4d", 0, 0.3586, 0.4772]], "relaxed_in": "r²SCAN+U (U = 3 eV on Cu)", "starting_structure": "a calculated one from the Alexandria database"}, "ground_state": {"method": "r²SCAN+U", "program": "dft", "energy_above_hull_meV_per_atom": 136, "magnetic_order": "antiferromagnetic"}, "notes_on_the_results": {"notes": ["Without a U, this fit gave KCuF₃ five times its measured temperature, so with spins on Cu none of the figures below is given as a value.", "They are fitted to E = −Σ J e·e over pairs of unit vectors, so a positive J favours parallel spins. There are 5 couplings, out to 7.8 Å, which take in those of longer bonds. Of the couplings, 3 are too small to tell from none, and taken as none. The fit has no separate term for 2 bonds within that reach, the shortest at 6.28 Å, so their couplings are either missing or taken in by others. The fit misses the energies by 0.72 meV per spin, where those energies span 37 meV per spin. So large a misfit could hide weak couplings that matter, so the results are rough. The spins are Cu1 1.0 μB, by the orders' net moments.", "The chief couplings in meV, each with the first atom's number of such neighbours and how their spins lie: Cu1–Cu1 −0.42 (4 at 3.07 Å, half opposed), −17.7 (2 at 3.88 Å, opposed).", "All of one atom's couplings add up to: Cu1 +35.3 meV. In such a sum each counts as positive where it favours this order. In the model, parallel spins lie 36 meV per spin above this order, with the structure held.", "In the model this order is stable against every small turn, so no spiral, canting or other order lies lower.", "In a classical Monte Carlo (UppASD) it orders at 3.5 K, against 137 K in mean field. Its couplings of over a twentieth of the strongest join the spins only into chains. The Monte Carlo's figure then rests on what little holds the order together, and on the shape of the sample that was simulated, so it isn't given as a value. Whether and where the real crystal orders would also depend on quantum fluctuations and on the anisotropy, which is left out. The Curie–Weiss temperature is −143 K for these classical spins.", "Magnons, by UppASD's linear spin-wave theory without anisotropy: their band is 72 meV wide, and long waves travel at 41 km/s in the fastest direction. The long waves' speed in the slowest direction couldn't be settled.", "The remaining notes are on the crystal's structure and ground state.", "The lowest calculated mixture of competing phases rests on the fitted energy of Cu, with which that metal's compounds are usually off by 0.1 eV for each of its atoms, and seldom by over 0.3. Alloys and other metal-rich compounds of Cu are left out in r²SCAN+U, and one of them might lower the mixture."]}, "run_times": {"this_property": ["r²SCAN+U single point, 9 runs (24 atoms, spin-polarised): from 20 s (60 k-points) to 34 s (72 k-points) on 16 vCPUs (AMD EPYC), summing to 4.1 min.", "r²SCAN+U single point, 4 runs (spin-polarised): from 33 s (12 atoms, 120 k-points) to 78 s (24 atoms, 60 k-points) on 4 vCPUs (AMD EPYC), summing to 3.7 min.", "UppASD, classical Heisenberg Monte Carlo temperature scan with the model's ground state and spin waves (4 spins and 12 couplings per cell, supercells of some thousands of spins): 27 s on 16 vCPUs (AMD EPYC).", "Together these used 87 vCPU-minutes."]}}